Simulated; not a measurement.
{"formula": "C2H5AgN2O5", "space_group": "P2_1/c", "property": "refractive index and optical absorption", "method": {"name": "r²SCAN+rVV10 by independent particles, moved to HSE06's gap, without excitons, local fields, phonons or spin–orbit coupling", "program": "dft", "known_error": "In our tests on 54 crystals with direct gaps over 1.2 eV, it missed the refractive index measured below the gap by 3% on average, while Abbe numbers were about a quarter too high, and absorption near the edge was often only half the measured."}, "notes": ["Local fields would lower the index and the absorption most for light polarised perpendicular to its chains.", "Coordinates of k are in the reciprocal axes of the conventional cell.", "The remaining notes are on the crystal's structure and ground state.", "r²SCAN+rVV10 puts Cu's and Ag's filled d levels too high, so such a compound's gap is typically 0.8 to 1.5 eV too narrow, and can close."], "structure": {"cell": {"a": 5.503, "b": 19.049, "c": 5.261, "beta": 100.06}, "sites": [["Ag", "4e", 0.1722, 0.0168, 0.3527], ["C", "4e", 0.3403, 0.5729, 0.3658], ["C", "4e", 0.4668, 0.1142, 0.9558], ["O", "4e", 0.0244, 0.1389, 0.581], ["O", "4e", 0.1331, 0.5642, 0.4298], ["O", "4e", 0.1932, 0.7083, 0.1964], ["O", "4e", 0.208, 0.211, 0.358], ["O", "4e", 0.4093, 0.547, 0.1686], ["N", "4e", 0.0131, 0.1867, 0.4139], ["N", "4e", 0.4249, 0.6594, 0.7233], ["H", "4e", 0.339, 0.7025, 0.6302], ["H", "4e", 0.2888, 0.6347, 0.8031], ["H", "4e", 0.3406, 0.0772, 0.8421], ["H", "4e", 0.3593, 0.1467, 0.0657], ["H", "4e", 0.4401, 0.1771, 0.6273]], "relaxed_in": "r²SCAN+rVV10", "starting_structure": "a measured one from the Crystallography Open Database"}, "values": {"refractive_index_at_long_wavelengths": 1.73, "electronic_permittivity": 2.99, "refractive_index_at_589_nm": 1.76, "refractive_index_at_589_nm_by_polarisation": {"along b": 1.7, "nearly perpendicular to the ab plane": 1.72, "at 9° from a": 1.85}, "birefringence_at_long_wavelengths": 0.146, "birefringence_at_589_nm": 0.156, "abbe_number": 37, "onset_of_direct_absorption_at_1_per_μm_eV": 4.52, "onset_above_band_gap_eV": 0.39, "onset_of_direct_absorption_at_10_per_μm_eV": 5.41, "direct_absorption_at_589_nm_per_μm": 0, "efficiency_of_an_ideal_solar_cell_0.5_μm_thick_by_direct_absorption_percent": 0.0}, "ground_state": {"method": "r²SCAN+rVV10", "program": "dft", "energy_above_hull_meV_per_atom": 376, "magnetic_order": "none"}, "notes_on_the_results": {"notes": ["Every transition is moved up by 1.32 eV, which makes the least direct gap 4.52 eV, as in HSE06. The band gap in HSE06 is 4.13 eV, and without phonons nothing is absorbed between the two.", "The transition across r²SCAN+rVV10's least direct gap, at a point near k = (0.47, 0.08, −0.41), is weak: its Kane energy 2|p|²/m is 0.14 eV, as a mean over polarisations. That is summed over the 2 transitions within about 0.03 eV of the lowest. The first transition at that point whose mean Kane energy is 1 eV or more lies 2.39 eV higher.", "Some polarisation reaches 1 per μm at 4.52 eV, and at 4.83 eV all of them do, a spread of 0.31 eV. The first polarisation lies at 18° from a and the last at 48° from a, 65° apart.", "Up to 12 eV, the mean ε₂, smoothed by 0.1 eV, has peaks of 0.35 at 4.7 eV, 0.99 at 5.5 eV, 4.6 at 6.9 eV and 2.1 at 10.5 eV.", "The onsets share the error of HSE06's gap. In our tests on crystals other than halides to which it gave 4 to 6 eV, HSE06 missed 14 measured band gaps by 0.4 eV on average, nearly always too narrow, and 28 edges of absorption by as much, either way.", "The remaining notes are on the crystal's structure and ground state.", "Its volume ends 6% smaller than in the measured structure from which it began. The calculation leaves out thermal and zero-point expansion."]}, "run_times": {"this_property": ["HSE06 single point with band energies (60 atoms, 20 k-points, bands at 7 k-points): 40 s on 32 vCPUs (AMD EPYC).", "r²SCAN+rVV10 single point with independent-particle optics (60 atoms, 30 k-points, 281 bands, k·p interpolation between the k-points): 47 s on 16 vCPUs (AMD EPYC).", "r²SCAN+rVV10 single point with independent-particle optics (60 atoms, 30 k-points, 1 k-point for the optics, 82 empty bands): 36 s on 16 vCPUs (AMD EPYC).", "Together these used 43 vCPU-minutes."]}}